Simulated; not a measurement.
{"formula": "ScZr3F15", "space_group": "R-3c", "property": "electric field gradients and quadrupole couplings", "method": {"name": "r²SCAN", "program": "dft", "known_error": "In our tests on 74 crystals, 83 quadrupole couplings of various elements lay typically 10% from the measured ones, and within 25% four times in five, though small ones can be far off."}, "notes": ["The gradients are for atoms at rest. Vzz is the tensor's principal value of largest size. A coupling is the size of eQVzz/h, for the isotope's tabulated quadrupole moment Q (Stone, IAEA, INDC(NDS)-0833, 2021). A site's number counts its element's sites in the structure's order.", "The remaining notes are on the crystal's structure and ground state.", "The gap of a halide in r²SCAN is typically 25 to 35% too narrow, by our tests."], "structure": {"cell": {"a": 12.08, "c": 11.095}, "sites": [["Sc", "6a", 0, 0, 0.25], ["Zr", "18e", 0.4308, 0, 0.25], ["F", "18e", 0.7088, 0, 0.25], ["F", "36f", 0.0547, 0.4783, 0.6235], ["F", "36f", 0.077, 0.1584, 0.1448]], "relaxed_in": "r²SCAN", "starting_structure": "a guess, made by putting other elements into another crystal's structure, and relaxing or resizing it with learned potentials"}, "values": {"sites": {"Sc": {"Vzz_1e21_V_per_m2": 0.3, "asymmetry": 0.0, "Vzz_axis": "along c", "isotope": "45Sc", "quadrupole_coupling_size_MHz": 1.58, "highest_NQR_line_MHz": 0.338}, "Zr": {"Vzz_1e21_V_per_m2": -4.07, "asymmetry": 0.19, "isotope": "91Zr", "quadrupole_coupling_size_MHz": 17.3, "highest_NQR_line_MHz": 5.16}, "F1": {"Vzz_1e21_V_per_m2": 11.4, "asymmetry": 0.17}, "F2": {"Vzz_1e21_V_per_m2": 9.42, "asymmetry": 0.08}, "F3": {"Vzz_1e21_V_per_m2": 8.52, "asymmetry": 0.06}}}, "ground_state": {"method": "r²SCAN", "program": "dft", "energy_above_hull_meV_per_atom": 0, "magnetic_order": "none"}, "run_times": {"this_property": ["r²SCAN single point with electric field gradients (38 atoms, 100 k-points): 11 s on 16 vCPUs (AMD EPYC)."]}}